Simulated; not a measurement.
{"formula": "BaRhInSn", "space_group": "R3m", "property": "electric field gradients and quadrupole couplings", "method": {"name": "r²SCAN", "program": "dft", "known_error": "In our tests on 74 crystals, 83 quadrupole couplings of various elements lay typically 10% from the measured ones, and within 25% four times in five, though small ones can be far off."}, "notes": ["The gradients are for atoms at rest. Vzz is the tensor's principal value of largest size. A coupling is the size of eQVzz/h, for the isotope's tabulated quadrupole moment Q (Stone, IAEA, INDC(NDS)-0833, 2021).", "Spin–orbit coupling is left out, which can move the gradients at and beside In and Sn. In our tests it moved some heavy elements' by next to nothing, and Bi's in Bi₂Se₃ by over half."], "caution": "Some of these results are doubtful; see the notes after them.", "values": {"sites": {"Ba": {"Vzz_1e21_V_per_m2": -8.46, "asymmetry": 0.0, "isotope": "137Ba", "quadrupole_coupling_size_MHz": 48.3, "highest_NQR_line_MHz": 24.1}, "Rh": {"Vzz_1e21_V_per_m2": 6.48, "asymmetry": 0.0}, "In": {"Vzz_1e21_V_per_m2": 8.82, "asymmetry": 0.0, "Vzz_axis": "along c", "isotope": "115In", "quadrupole_coupling_size_MHz": 165, "highest_NQR_line_MHz": 27.5}, "Sn": {"Vzz_1e21_V_per_m2": 14.2, "asymmetry": 0.0}}}, "structure": {"cell": {"a": 4.621, "c": 18.451}, "sites": [["Ba", "3a", 0, 0, 0], ["Rh", "3a", 0, 0, 0.1777], ["In", "3a", 0, 0, 0.7965], ["Sn", "3a", 0, 0, 0.5419]], "relaxed_in": "r²SCAN", "starting_structure": "a calculated one from the Alexandria database"}, "ground_state": {"method": "r²SCAN", "program": "dft", "energy_above_hull_meV_per_atom": 125, "magnetic_order": "none"}, "notes_on_the_results": {"notes": ["By Löwdin's projections, In's p orbital along the axis of Vzz holds 0.67 electrons, and the two across it 0.70 each on average. These counts move charge from anions to cations, so they compare only between sites with like neighbours, and to about 0.03 electron. In our tests an imbalance of under 0.2 electron followed the gradient poorly.", "At Ba, Rh and Sn, a coarser mesh of k-points may change the gradient by up to a quarter, or by 0.04 × 10²¹ V/m² where it is small."]}, "run_times": {"this_property": ["r²SCAN single point with electric field gradients, 2 runs (4 atoms): 12 s (4,000 k-points) and 17 s (8,640 k-points) on 16 vCPUs (AMD EPYC).", "r²SCAN single point (4 atoms, 2,048 k-points): 49 s on 4 vCPUs (Intel Xeon).", "Together these used 11 vCPU-minutes."]}}